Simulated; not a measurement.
{"formula": "Sr2Pd3InAs4", "space_group": "P-4m2", "property": "electric field gradients and quadrupole couplings", "method": {"name": "r²SCAN", "program": "dft", "known_error": "In our tests on 74 crystals, 83 quadrupole couplings of various elements lay typically 10% from the measured ones, and within 25% four times in five, though small ones can be far off."}, "notes": ["The gradients are for atoms at rest. Vzz is the tensor's principal value of largest size. A coupling is the size of eQVzz/h, for the isotope's tabulated quadrupole moment Q (Stone, IAEA, INDC(NDS)-0833, 2021). A site's number counts its element's sites in the structure's order.", "Spin–orbit coupling is left out, which can move the gradients at and beside In. In our tests it moved some heavy elements' by next to nothing, and Bi's in Bi₂Se₃ by over half."], "caution": "Some of these results are doubtful; see the notes after them.", "structure": {"cell": {"a": 4.438, "c": 10.754}, "sites": [["Sr", "2g", 0, 0.5, 0.2666], ["Pd", "1a", 0, 0, 0], ["Pd", "2g", 0, 0.5, 0.615], ["In", "1b", 0.5, 0.5, 0], ["As", "1c", 0.5, 0.5, 0.5], ["As", "1d", 0, 0, 0.5], ["As", "2g", 0, 0.5, 0.8487]], "relaxed_in": "r²SCAN", "starting_structure": "a calculated one from the Alexandria database"}, "values": {"sites": {"Sr": {"Vzz_1e21_V_per_m2": 1.71, "asymmetry": 0.77, "isotope": "87Sr", "quadrupole_coupling_size_MHz": 12.6, "highest_NQR_line_MHz": 2.0}, "Pd1": {"Vzz_1e21_V_per_m2": null}, "Pd2": {"Vzz_1e21_V_per_m2": null}, "In": {"Vzz_1e21_V_per_m2": -2.47, "asymmetry": 0.0, "isotope": "115In", "quadrupole_coupling_size_MHz": 46.1, "highest_NQR_line_MHz": 7.68}, "As1": {"Vzz_1e21_V_per_m2": -13.4, "asymmetry": 0.0, "Vzz_axis": "along c", "isotope": "75As", "quadrupole_coupling_size_MHz": 100, "highest_NQR_line_MHz": 50.2}, "As2": {"Vzz_1e21_V_per_m2": -14.4, "asymmetry": 0.0, "Vzz_axis": "along c", "isotope": "75As", "quadrupole_coupling_size_MHz": 108, "highest_NQR_line_MHz": 54.2}, "As3": {"Vzz_1e21_V_per_m2": -6.24, "asymmetry": 0.76, "Vzz_axis": "at right angles to c", "isotope": "75As", "quadrupole_coupling_size_MHz": 46.9, "highest_NQR_line_MHz": 25.6}}}, "ground_state": {"method": "r²SCAN", "program": "dft", "energy_above_hull_meV_per_atom": 74, "magnetic_order": "none"}, "notes_on_the_results": {"notes": ["In 10²¹ V/m², Vzz comes out as −2.07 (asymmetry 0.00) at Pd1 and −2.17 (asymmetry 0.07) at Pd2. That isn't given as a value, since it's what is left of large parts that cancel, on which our codes have disagreed.", "By Löwdin's projections, As1's p orbital along the axis of Vzz holds 1.32 electrons, and the two across it 1.10 each on average; As2's p orbital along the axis of Vzz holds 1.32 electrons, and the two across it 1.09 each on average; As3's p orbital along the axis of Vzz holds 1.34 electrons, and the two across it 1.19 each on average. These counts move charge from anions to cations, so they compare only between sites with like neighbours, and to about 0.03 electron. In our tests such counts followed large changes of a gradient, but not always those of about 10%.", "At Sr and In, a coarser mesh of k-points may change the gradient by up to a quarter, or by 0.04 × 10²¹ V/m² where it is small."]}, "run_times": {"this_property": ["r²SCAN single point with electric field gradients (10 atoms, 1,960 k-points): 24 s on 16 vCPUs (AMD EPYC).", "r²SCAN single point with electric field gradients (10 atoms, 864 k-points): 49 s on 4 vCPUs (AMD EPYC).", "r²SCAN single point (10 atoms, 432 k-points): 44 s on 4 vCPUs (AMD EPYC).", "Together these used 13 vCPU-minutes."]}}